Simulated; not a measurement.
{"formula": "Cu2WO4", "space_group": "P-1", "property": "point defect", "of": {"defect": "Gd on Cu's site", "site": ["Cu", "2i", 0.2193, 0.7041, 0.4013]}, "method": {"name": "HSE06 supercell at one k-point, with the atoms held where r²SCAN left them after a search in PBEsol, and corrected for its size, with the 4f electrons of Gd held in the core, as many as Gd³⁺ has", "program": "VASP 6.6.1, with our DFT code for the band gap and the permittivities, and pydefect 0.10.1 for the correction", "known_error": "This sort of defect wasn't checked systematically, but donors' levels deeper than 0.1 eV were 0.3 eV from measured ones on average, and anion vacancies' 0.5 eV; any level at which the 4f shell of Gd gains or loses an electron is missing, and so is any charge that needs one."}, "notes": ["Charges from +2 to 0 were calculated, in a supercell of 84 atoms whose images lie 10.1 Å apart. There, at one mean-value k-point, away from Γ, VASP relaxed ten defect structures with PBEsol, and then, with r²SCAN, the best at each charge that the defect held. A relaxation stops, often at its first step in the second functional, once it is predicted to gain under 4 meV more in the first or 8 meV in the second, and that gain is counted. One that runs out of steps may have up to 50 meV left. The size correction (after Kumagai and Oba) uses a static permittivity of 10.8 to 12.5 by axis. Of three sites it is on the one that is lowest at a charge of +2, by 0.20 and 0.50 eV in PBEsol. Its other charges were started only there, and on another site its levels may differ. Of the five sites that Cu has, only three were calculated.", "The remaining notes are on the crystal's structure and ground state.", "r²SCAN binds monovalent Cu in oxides too weakly against divalent Cu and the metal, by about 0.1 eV for each Cu atom in our test against measurement. So it makes Cu₂O unstable against CuO and Cu, though the real one is stable.", "r²SCAN puts Cu's and Ag's filled d levels too high, so such a compound's gap is typically 0.8 to 1.5 eV too narrow, and can close."], "caution": "Some of these results are doubtful; see the notes after them.", "structure": {"cell": {"a": 5.861, "b": 7.89, "c": 8.142, "alpha": 110.19, "beta": 95.1, "gamma": 93}, "sites": [["Cu", "1a", 0, 0, 0], ["Cu", "1b", 0, 0, 0.5], ["Cu", "2i", 0.1283, 0.3617, 0.0481], ["Cu", "2i", 0.143, 0.2423, 0.3368], ["Cu", "2i", 0.2193, 0.7041, 0.4013], ["W", "2i", 0.3475, 0.638, 0.7747], ["W", "2i", 0.4913, 0.072, 0.8201], ["O", "2i", 0.1341, 0.6645, 0.6025], ["O", "2i", 0.1389, 0.5415, 0.8754], ["O", "2i", 0.2493, 0.0652, 0.6696], ["O", "2i", 0.2801, 0.8215, 0.2472], ["O", "2i", 0.2921, 0.9226, 0.9488], ["O", "2i", 0.4196, 0.2871, 0.0086], ["O", "2i", 0.4342, 0.1735, 0.2867], ["O", "2i", 0.489, 0.4536, 0.658]], "relaxed_in": "r²SCAN", "starting_structure": "a calculated one from the Materials Project"}, "values": {"stable_charges": null, "transition_levels": null}, "ground_state": {"method": "r²SCAN", "program": "our DFT code", "energy_above_hull_meV_per_atom": 54, "magnetic_order": "none"}, "notes_on_the_results": {"notes": ["VASP then ran HSE06 on three of the defect's structures and on the perfect cell, with the atoms held. Those are the states that were stable in r²SCAN or might become so, and the hybrid hasn't tested any other charge. The valence-band top is the perfect cell's highest level, moved by r²SCAN's step from its k-point to the true top, and the gap of 2.3 eV is HSE06's by our DFT code. These values leave out spin–orbit coupling, which narrows the ground state's gap by 0.05 eV.", "Its levels in HSE06 aren't settled, since not every run finished soundly.", "Counting from the valence-band top, the study from r²SCAN's energies, in the same gap, has (+2/+1) at 1.37 eV; (+1/0) not settled.", "These further numbers aren't settled. By HSE06's own states, at +2 and +1, (+2/+1) lies 1.14 eV above the valence-band top.", "The remaining notes are on the crystal's structure and ground state.", "Learned potentials relaxed some other structures of this formula and put them higher, and DFT didn't calculate them, so one may still be lower."]}, "run_times": {"this_property": ["Our DFT code, r²SCAN single point (28 atoms, 36 k-points): 11 s on 16 vCPUs (AMD EPYC).", "Our DFT code, HSE06 single point with band energies (28 atoms, 48 k-points, bands at 4 k-points): 4.4 min on 32 vCPUs (AMD EPYC).", "Our DFT code, r²SCAN single point with band energies (28 atoms, 60 k-points, bands at 4 k-points): 11 s on 16 vCPUs (AMD EPYC).", "Our DFT code, r²SCAN DFPT Γ-point phonons, permittivity and Born charges with their ground state (28 atoms, 72 k-points, further k-points of its own for the field's response): 3.0 min on 16 vCPUs (AMD EPYC).", "pydefect, finite-size charge corrections, 9 runs: 2 to 3 s each on 4 vCPUs (AMD EPYC), summing to 22 s.", "Its runs, timed or not, include those on the perfect crystal, and the semilocal search for the defect's structures."]}}